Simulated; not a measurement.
{"material": "amorphous SiO₂/largely crystalline HfO₂ with an oxide layer of 50% C and 50% Sr", "family": "dipole layers between amorphous silica and largely crystalline hafnia", "design": {"dopant": "C", "codopant": "Sr", "share": 50}, "added_cations_1e14_per_cm2": {"C": 3.63, "Sr": 3.63}, "method": "Learned potentials made this structure. NEP89 quenched the two films, and PET-MAD relaxed them, and then, with every mass set to 25 u, melted the middle of the stack at 5000 K, held it at 3200 K for 4.5 ps, cooled it to 1400 K in 9 ps and then to 100 K, and relaxed it. r²SCAN at 500 eV (PAW, Γ point, dipole correction) then relaxed it for up to 12 steps, towards 0.12 eV/Å. Atoms tagged 0 stayed where the potentials put them, and those tagged 2 moved as one body. The undoped stacks' and crystalline oxides' values were calculated beforehand in the DFT code, with the same PAW files. A threshold shift is the vacuum step of a blank, which is the same stack with a layer of HfO₂, less this stack's. In trials with C alone, no chain of bonds joined the silica to the hafnia in 12 of 16 cells. The shift of such a cell is that of two separate faces with the oxide between them, and not of a bonded gate stack. About half of the carbon was free CO₂.", "check_against_measurements": "This method missed its check: for six elements, differences between mean shifts were 0.32 V off, where 0.25 was allowed and predicting no change gives 0.44. That supports a large change's direction, and not its size. The other quantities are unchecked. No measured shift was compared for C. Measured with Sr alone, in other stacks: the most negative of five caps of unknown dose (Kirsch et al., Applied Physics Letters, 2008), whose shifts were 0.25 to 0.6 V in size (Sivasubramani et al., VLSI Symposium 2007).", "limits": "There is no silicon channel, gate metal or fixed charge, and the layer was put at the interface by hand. The potentials have no explicit long-range electrostatics. PET-MAD's energies favour large dipoles more than r²SCAN's do, so it probably exaggerates differences between layers. The slab's free faces can set its gap. The melt's height is fixed by an assumed volume for each oxide, which the added thickness mostly repeats.", "note": "This is one small glass. Its step scatters from glass to glass by 0.6 to 1.2 V, depending on the layer, so only the mean of many is a prediction. A state's shares are as the DFT code divides it among the atoms, and another division would give other shares.", "zero_of_the_shifts": "The blank only adds HfO₂ to HfO₂, which should shift nothing, yet its vacuum step lies 0.26 ± 0.05 V from that of the stack with no layer, for an unknown cause. So the zero of these shifts is unsure by about that much, and those from the blank were mostly more negative than the measured ones.", "threshold_shift_of_all_cells_V": {"mean": -0.908, "standard_error": 0.102, "cells": 125, "mean_from_the_stack_with_no_layer": -0.639}, "r2SCAN": {"vacuum_step_hafnia_less_silica_eV": -0.307, "slab_gap_eV": 3.817, "highest_filled_state_shares": {"Si": 0.02, "O": 0.95, "Hf": 0.03, "C": 0.0, "Sr": 0.0}, "lowest_empty_state_shares": {"Si": 0.31, "O": 0.61, "Hf": 0.0, "C": 0.01, "Sr": 0.07}, "threshold_shift_V": -1.309, "largest_force_left_eV_per_angstrom": 1.093, "dopants": {"C": {"effective_coordination_number": 2.44, "oxygen_bond_angstrom": 1.221, "share_of_its_oxygens_on_Si": 0.1, "share_of_its_oxygens_on_Hf": 0.5}, "Sr": {"effective_coordination_number": 4.85, "oxygen_bond_angstrom": 2.518, "share_of_its_oxygens_on_Si": 0.58, "share_of_its_oxygens_on_Hf": 0.32}}, "Si_O_Si_bridges": 42, "oxygens_on_one_Si": 12, "O_O_bonds": 0}, "structure_from_the_learned_potentials": {"cell_angstrom": [10.5, 10.5, 30.0], "elements": "Si O Si O O O O O O Si O O O O Si Si O Si O Si O O O O Si O Si Si O O Si O O Si Si Si O O O Si O Si O O O Si Si Si Si O O O O O O O O O O O Si Si O O Si O O Si O O O O Hf O O O O O O O O O O O Hf Hf Hf O Hf O O O O O Hf Hf O O Hf O Hf O O O Hf O O O O Hf Hf O O Hf O O O O Hf Hf O O Hf Hf O O Hf O O Hf O O O Hf Hf O O O Hf O Hf O Hf O O O O O C O Sr O O O C C Sr O O C Sr O O Sr", "tags": "11101010110010101110000110000110000010011010110111100110111000100001110011112122211211121222111221212222121122212221211121121112211112211221222211111111111111111111", "positions_angstrom": [[7.345, 9.728, 11.615], [0.075, 0.482, 10.333], [2.592, 6.968, 12.778], [9.895, 1.526, 6.316], [5.982, 6.207, 12.186], [2.95, 8.216, 5.594], [2.04, 6.689, 14.217], [3.954, 6.67, 9.019], [0.54, 2.933, 10.777], [1.768, 8.34, 17.41], [7.539, 0.433, 5.548], [5.524, 9.154, 5.519], [1.259, 7.172, 11.805], [8.316, 4.594, 7.96], [9.326, 1.462, 13.131], [4.426, 3.384, 8.842], [5.002, 3.765, 13.019], [7.27, 4.553, 9.143], [3.319, 0.473, 12.192], [0.412, 2.685, 6.859], [1.203, 8.597, 7.506], [1.874, 0.763, 8.484], [1.94, 2.366, 6.443], [7.319, 5.942, 9.966], [6.686, 7.011, 10.987], [10.326, 4.081, 6.294], [7.068, 9.426, 5.989], [8.041, 10.284, 8.589], [0.317, 2.795, 8.488], [5.845, 7.982, 9.996], [4.112, 9.652, 11.821], [9.375, 7.399, 7.54], [2.1, 6.208, 7.088], [9.219, 7.242, 5.922], [4.06, 9.236, 6.249], [2.875, 1.327, 7.294], [2.178, 9.611, 16.486], [3.12, 4.274, 8.514], [8.546, 5.795, 5.597], [9.574, 3.664, 11.036], [8.256, 0.267, 12.496], [1.636, 7.568, 6.316], [7.525, 10.287, 10.101], [5.764, 4.244, 8.489], [8.09, 3.524, 10.196], [4.85, 5.349, 13.037], [8.265, 1.59, 6.425], [4.434, 8.204, 9.236], [0.41, 6.502, 10.589], [4.467, 2.933, 10.379], [8.961, 2.897, 12.378], [0.289, 7.352, 5.389], [3.415, 0.221, 6.25], [9.902, 5.299, 11.112], [3.688, 9.197, 10.286], [9.588, 9.929, 8.253], [8.603, 1.697, 14.608], [5.754, 9.957, 12.011], [0.352, 1.161, 13.164], [7.849, 1.303, 8.004], [10.303, 8.498, 8.303], [2.657, 5.803, 8.563], [1.429, 5.815, 9.583], [7.112, 9.356, 7.621], [8.732, 4.411, 6.416], [4.313, 8.902, 7.8], [8.168, 8.371, 5.388], [0.755, 1.613, 9.507], [3.473, 8.368, 12.658], [10.344, 7.861, 9.841], [4.19, 2.051, 7.94], [7.878, 3.098, 5.923], [3.032, 5.677, 15.76], [2.454, 0.65, 18.813], [0.639, 5.868, 20.968], [4.114, 4.865, 17.212], [0.759, 4.297, 24.611], [4.378, 6.004, 20.91], [4.261, 4.297, 24.611], [0.76, 9.546, 24.612], [9.512, 1.888, 22.602], [4.217, 0.662, 20.961], [0.868, 8.399, 20.623], [7.76, 9.545, 24.611], [5.846, 1.974, 20.365], [0.838, 0.348, 17.424], [4.192, 9.863, 19.247], [4.262, 9.545, 24.611], [2.53, 7.282, 20.491], [6.011, 9.863, 22.792], [6.009, 1.89, 22.602], [9.512, 9.862, 22.791], [6.086, 6.164, 18.902], [4.63, 5.929, 14.525], [4.461, 4.84, 19.145], [2.51, 8.395, 24.182], [4.257, 7.105, 24.549], [1.03, 3.129, 20.097], [9.512, 3.146, 24.184], [10.045, 8.611, 13.849], [4.261, 5.73, 23.081], [7.763, 4.296, 24.612], [7.763, 7.104, 24.552], [4.262, 1.856, 24.558], [0.598, 4.834, 19.173], [2.51, 4.615, 22.793], [5.75, 8.744, 18.806], [0.968, 4.108, 17.204], [9.512, 4.61, 22.789], [6.011, 3.145, 24.185], [9.512, 8.395, 24.183], [6.356, 3.665, 19.421], [0.761, 7.104, 24.556], [4.262, 0.483, 23.086], [2.505, 7.141, 22.598], [5.608, 0.837, 18.821], [0.762, 1.855, 24.557], [8.921, 7.236, 15.329], [7.797, 5.08, 19.211], [9.668, 7.484, 20.542], [2.513, 1.893, 22.603], [1.848, 6.869, 16.805], [9.671, 1.897, 20.375], [2.511, 3.147, 24.186], [0.741, 0.762, 21.046], [7.928, 8.465, 20.356], [2.444, 1.789, 20.476], [6.012, 4.613, 22.793], [6.012, 7.138, 22.6], [6.044, 7.54, 20.413], [9.836, 0.952, 18.667], [9.208, 3.687, 19.506], [7.768, 5.932, 20.969], [7.762, 0.48, 23.084], [0.76, 5.732, 23.082], [7.757, 1.167, 20.752], [9.839, 0.338, 15.897], [7.761, 1.854, 24.554], [0.762, 0.483, 23.085], [4.198, 8.539, 20.8], [7.763, 5.73, 23.082], [9.514, 7.138, 22.6], [6.011, 8.396, 24.182], [2.512, 9.867, 22.794], [3.432, 5.691, 12.192], [9.549, 6.224, 18.878], [7.816, 4.701, 16.862], [2.848, 8.331, 18.673], [7.662, 4.699, 15.707], [0.316, 8.895, 17.932], [1.039, 9.753, 12.036], [2.062, 3.902, 15.274], [7.531, 4.682, 14.568], [2.475, 5.613, 19.237], [8.68, 0.774, 15.61], [9.496, 7.918, 14.599], [2.701, 2.821, 12.363], [1.436, 2.094, 16.378], [3.978, 3.11, 20.105], [1.477, 3.34, 16.307], [7.732, 10.071, 18.453], [7.702, 8.135, 11.689], [7.626, 0.439, 16.147], [6.283, 2.31, 11.755]]}, "structure_after_r2SCAN": {"cell_angstrom": [10.5, 10.5, 30.0], "elements": "Si O Si O O O O O O Si O O O O Si Si O Si O Si O O O O Si O Si Si O O Si O O Si Si Si O O O Si O Si O O O Si Si Si Si O O O O O O O O O O O Si Si O O Si O O Si O O O O Hf O O O O O O O O O O O Hf Hf Hf O Hf O O O O O Hf Hf O O Hf O Hf O O O Hf O O O O Hf Hf O O Hf O O O O Hf Hf O O Hf Hf O O Hf O O Hf O O O Hf Hf O O O Hf O Hf O Hf O O O O O C O Sr O O O C C Sr O O C Sr O O Sr", "tags": "11101010110010101110000110000110000010011010110111100110111000100001110011112122211211121222111221212222121122212221211121121112211112211221222211111111111111111111", "positions_angstrom": [[7.302, 9.733, 11.618], [0.12, 0.452, 10.342], [2.504, 6.971, 12.818], [9.895, 1.526, 6.316], [5.902, 6.212, 12.152], [2.95, 8.216, 5.594], [1.917, 6.646, 14.238], [3.954, 6.67, 9.019], [0.519, 2.913, 10.778], [2.13, 9.112, 17.388], [7.539, 0.433, 5.548], [5.524, 9.154, 5.519], [1.169, 7.18, 11.843], [8.316, 4.594, 7.96], [9.262, 1.502, 13.139], [4.426, 3.384, 8.842], [4.917, 3.811, 13.093], [7.261, 4.548, 9.14], [3.239, 0.465, 12.2], [0.412, 2.685, 6.859], [1.203, 8.597, 7.506], [1.874, 0.763, 8.484], [1.94, 2.366, 6.443], [7.308, 5.927, 9.984], [6.658, 7.012, 10.983], [10.326, 4.081, 6.294], [7.068, 9.426, 5.989], [8.041, 10.284, 8.589], [0.317, 2.795, 8.488], [5.86, 7.988, 9.958], [4.049, 9.648, 11.839], [9.375, 7.399, 7.54], [2.1, 6.208, 7.088], [9.219, 7.242, 5.922], [4.06, 9.236, 6.249], [2.875, 1.327, 7.294], [2.561, 10.564, 16.798], [3.12, 4.274, 8.514], [8.546, 5.795, 5.597], [9.555, 3.656, 11.004], [8.24, 0.264, 12.497], [1.636, 7.568, 6.316], [7.523, 10.272, 10.102], [5.764, 4.244, 8.489], [8.079, 3.507, 10.17], [4.776, 5.396, 13.056], [8.265, 1.59, 6.425], [4.431, 8.202, 9.238], [0.386, 6.504, 10.586], [4.511, 2.945, 10.375], [8.925, 2.915, 12.344], [0.289, 7.352, 5.389], [3.415, 0.221, 6.25], [9.89, 5.286, 11.076], [3.676, 9.17, 10.301], [9.588, 9.929, 8.253], [8.478, 1.808, 14.544], [5.702, 9.958, 12.009], [0.299, 1.22, 13.214], [7.849, 1.303, 8.004], [10.303, 8.498, 8.303], [2.657, 5.803, 8.563], [1.443, 5.85, 9.597], [7.112, 9.356, 7.621], [8.732, 4.411, 6.416], [4.313, 8.902, 7.8], [8.168, 8.371, 5.388], [0.763, 1.612, 9.519], [3.372, 8.39, 12.696], [10.324, 7.858, 9.832], [4.19, 2.051, 7.94], [7.878, 3.098, 5.923], [3.13, 6.046, 15.89], [2.376, 1.31, 19.103], [0.608, 6.528, 21.143], [4.18, 5.338, 17.387], [0.712, 4.99, 24.814], [4.311, 6.703, 21.094], [4.213, 4.99, 24.814], [0.713, 10.239, 24.815], [9.465, 2.581, 22.805], [4.177, 1.365, 21.166], [0.771, 9.064, 20.68], [7.713, 10.238, 24.814], [5.789, 2.675, 20.583], [0.838, 0.951, 17.662], [4.141, 10.583, 19.441], [4.214, 10.239, 24.814], [2.467, 7.986, 20.659], [5.964, 10.556, 22.995], [5.962, 2.583, 22.805], [9.464, 10.556, 22.994], [6.036, 6.849, 19.095], [4.614, 6.058, 14.519], [4.419, 5.516, 19.333], [2.462, 9.088, 24.385], [4.21, 7.799, 24.752], [0.989, 3.801, 20.192], [9.464, 3.839, 24.387], [10.365, 8.756, 14.353], [4.214, 6.424, 23.284], [7.715, 4.989, 24.815], [7.716, 7.797, 24.755], [4.215, 2.549, 24.762], [0.563, 5.529, 19.343], [2.463, 5.308, 22.996], [5.703, 9.44, 19.039], [1.239, 5.1, 17.241], [9.464, 5.303, 22.992], [5.964, 3.838, 24.388], [9.464, 9.088, 24.386], [6.301, 4.362, 19.654], [0.713, 7.797, 24.759], [4.215, 1.177, 23.289], [2.458, 7.834, 22.801], [5.545, 1.562, 19.022], [0.714, 2.548, 24.76], [9.879, 7.006, 15.787], [7.742, 5.746, 19.393], [9.58, 8.117, 20.75], [2.465, 2.586, 22.806], [2.532, 7.815, 16.55], [9.636, 2.567, 20.552], [2.463, 3.84, 24.389], [0.7, 1.481, 21.268], [7.865, 9.118, 20.585], [2.4, 2.497, 20.706], [5.965, 5.306, 22.996], [5.964, 7.832, 22.803], [5.952, 8.221, 20.617], [9.832, 1.449, 18.945], [9.17, 4.33, 19.59], [7.755, 6.57, 21.162], [7.715, 1.174, 23.287], [0.713, 6.426, 23.285], [7.712, 1.868, 20.932], [9.868, 0.938, 16.079], [7.713, 2.547, 24.757], [0.715, 1.176, 23.288], [4.123, 9.25, 21.01], [7.716, 6.423, 23.285], [9.467, 7.831, 22.803], [5.963, 9.089, 24.385], [2.464, 10.56, 22.997], [3.356, 5.72, 12.221], [9.488, 6.896, 19.054], [7.609, 5.32, 17.012], [2.895, 8.98, 18.85], [7.64, 5.251, 15.848], [0.546, 9.414, 17.701], [0.951, 9.75, 12.137], [2.204, 4.14, 15.463], [7.688, 5.176, 14.698], [2.431, 6.35, 19.348], [8.672, 1.2, 15.76], [10.153, 7.871, 15.074], [2.564, 2.749, 12.649], [1.071, 2.878, 16.919], [3.928, 3.817, 20.33], [1.484, 4.004, 16.544], [7.64, 10.779, 18.749], [7.659, 8.138, 11.7], [7.651, 0.989, 16.423], [6.222, 2.364, 11.847]]}, "run_times": ["melt and quench of 2 cells with the learned potential PET-MAD, 64 runs (164 atoms): 3,120 to 6,365 s each on 4 vCPUs (AMD EPYC, Intel Xeon).", "r²SCAN relaxation, 126 runs (164 atoms): 110 to 1,113 s each on 16 vCPUs (AMD EPYC, Intel Xeon).", "HSE06 single point, 4 runs (164 atoms): 417 to 576 s each on 16 vCPUs (AMD EPYC)."]}